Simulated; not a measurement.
{"formula": "Mg2InSbN4", "space_group": "Pmn2_1", "property": "Mössbauer parameters", "of": {"nucleus": "121Sb"}, "method": {"name": "r²SCAN", "program": "dft", "known_error": "In our tests its isomer shifts missed 16 measured ones by 0.5 mm/s on average, and its quadrupole couplings missed 83 measured ones of various elements, three of them Sb's, by 10% in the median."}, "notes": ["The parameters are for atoms at rest. The coupling is eQVzz, for a tabulated quadrupole moment Q of −543 mb (Stone, IAEA, INDC(NDS)-0833, 2021).", "The isomer shift is against InSb, from the density at the nucleus by a straight line that is fitted to measured shifts. In our tests that line put InSb itself at +0.47 mm/s, and not at zero. How well it ranks similar crystals hasn't been tested.", "Spin–orbit coupling is left out, which can move the gradients at and beside In and Sb. In our tests it moved some heavy elements' by next to nothing, and Bi's in Bi₂Se₃ by over half.", "The remaining notes are on the crystal's structure and ground state.", "The gap in r²SCAN is typically 20 to 30% too narrow, by our tests."], "structure": {"cell": {"a": 6.831, "b": 5.943, "c": 5.486}, "sites": [["Mg", "4b", 0.2492, 0.167, 0], ["In", "2a", 0, 0.335, 0.4988], ["Sb", "2a", 0, 0.6702, 0.9952], ["N", "2a", 0, 0.349, 0.1021], ["N", "2a", 0, 0.6778, 0.6319], ["N", "4b", 0.2355, 0.8337, 0.1176]], "relaxed_in": "r²SCAN", "starting_structure": "a calculated one from the Alexandria database"}, "values": {"sites": {"Sb": {"isomer_shift_mm_per_s": 4.69, "quadrupole_coupling_mm_per_s": -0.22, "Vzz_1e21_V_per_m2": 0.5, "asymmetry": 0.55, "Vzz_axis": "at 53° to its shortest bond (to N)"}}}, "ground_state": {"method": "r²SCAN", "program": "dft", "energy_above_hull_meV_per_atom": 7, "magnetic_order": "none"}, "notes_on_the_results": {"notes": ["By Löwdin's projections, Sb's valence shell holds 1.13 s and 2.16 p electrons, of which the p orbital along the axis of Vzz holds 0.71 electrons, and the two across it 0.72 each on average. These counts move charge from anions to cations, so they compare only between sites with like neighbours, and to about 0.03 electron. So small an imbalance says little about the gradient. In a few test crystals an s electron was worth about −19 mm/s of shift, and a p electron +1."]}, "run_times": {"this_property": ["r²SCAN single point with electric field gradients (16 atoms, 160 k-points): 12 s on 4 vCPUs (AMD EPYC).", "r²SCAN single point (16 atoms, 160 k-points): 17 s on 4 vCPUs (AMD EPYC).", "Together these used 1.9 vCPU-minutes."]}}